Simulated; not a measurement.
{"material": "amorphous Si₅₉B₂₉Al₇Ba₅ oxide", "family": "silicate glasses and oxynitrides", "design": {"base": "Si", "second": "B", "second_percent": 29, "third": "Al", "third_percent": 7, "fourth": "Ba", "fourth_percent": 5, "nitrogen": 0}, "nominal_atomic_percent": {"Al": 2.53, "B": 10.47, "Ba": 1.81, "O": 63.9, "Si": 21.3}, "method": "One cell of this glass, which learned potentials quenched from the melt and DFT then relaxed. One cell's values scatter about the glass's. Springs kept the hot anions from pairing. So fast a quench leaves more disorder than a real glass has, and the composition may really crystallise or unmix. VASP then calculated the cells in r²SCAN+rVV10 at one k-point, without spin. A learned potential proposes how the ions follow a strain or a field, and directions in which it slides are pinned. That can leave one cell's modulus a fifth too high. The moduli are Voigt's averages, an upper bound. Neighbours are counted within 1.32 times the cation's usual distance to its three nearest anions, and their means are over the cations. The mean bond length averages each kind of bond's median. The formation energy is from the elements' crystals and molecules, with no correction. The electrons' responses are plain r²SCAN's. The spectrum is of independent electrons on a finer mesh, with the empty bands raised by HSE06's shift. Tauc's line is fitted where α is 30,000 to 200,000 per cm, and no gap is given where it ends well below the cells' lowest transitions. The index is at 633 nm, from ε∞ in a finite field, with that spectrum's dispersion.", "check_against_measurements": {"summary": "Against measurements on dense films and bulk glasses of oxides and oxynitrides, this method's mean error, and its root-mean-square error in a change, were: density 1% low and 5% (45 cases); Young's modulus 18% low and 21% (29 cases); index 1% high and 3% (34 cases); dielectric constant κ 3% low and 37% (76 cases); Tauc gap 13% low and 23% (31 cases, and 1 with no value). Over amorphous materials of all sorts, they were 1% high and 2% for 50 bond lengths, and 1% high and 13% for 53 coordination numbers. No formation energy or thermal conductivity was compared.", "properties": {"density": {"bar": "met", "least_change_taken_as_resolved": "12%"}, "Young's modulus": {"bar": "missed, with an error in a change of 21% (23% among films), against a bar of 11% and 64% for predicting no change", "least_change_taken_as_resolved": "26%"}, "refractive index": {"bar": "missed, with an error in a change of 4.1% among films, against a bar of 3.5% and 19% for predicting no change", "least_change_taken_as_resolved": "7%"}, "dielectric constant κ": {"bar": "missed, with an error in a change of 37% (45% among films), against a bar of 15% and 90% for predicting no change", "least_change_taken_as_resolved": "57%"}, "Tauc gap": {"bar": "missed, with an error in a change of 23%, against a bar of 9% and 39% for predicting no change", "least_change_taken_as_resolved": "26%"}, "mean bond length": {"bar": "missed, with an error in a change of 2.7% among films, against a bar of 2% and 22% for predicting no change", "least_change_taken_as_resolved": "4%"}, "mean coordination number": {"bar": "missed, with an error in a change of 13% (15% among films), against a bar of 10% and 69% for predicting no change", "least_change_taken_as_resolved": "17%"}}}, "atoms_in_the_cell": {"Al": 3, "B": 11, "Ba": 2, "O": 65, "Si": 21}, "density_g_per_cm3": 2.311, "youngs_modulus_gpa": 41.819, "mean_coordination": 3.865, "mean_bond_length_angstrom": 1.702, "formation_energy_ev_per_atom": -2.896, "bulk_modulus_gpa": 20.723, "shear_modulus_gpa": 17.969, "failures": [], "structure_from_the_learned_potential": {"cubic_cell_side_angstrom": 11.578, "positions_angstrom": {"Al": [[8.719, 1.109, 0.903], [10.945, 5.685, 8.17], [5.856, 4.489, 9.636]], "B": [[1.323, 11.427, 4.779], [7.692, 6.461, 2.571], [6.884, 9.258, 11.215], [6.938, 4.895, 4.283], [11.291, 8.696, 0.973], [2.266, 7.848, 8.399], [8.389, 0.723, 4.5], [1.718, 2.055, 5.985], [6.634, 3.806, 6.332], [8.539, 0.905, 8.263], [3.797, 5.838, 8.069]], "Ba": [[4.743, 7.306, 4.958], [5.768, 3.297, 1.225]], "O": [[3.692, 4.525, 1.104], [9.265, 11.545, 8.939], [9.094, 2.114, 8.02], [7.053, 1.069, 0.301], [9.928, 1.028, 11.27], [5.879, 2.789, 6.811], [1.531, 8.442, 9.551], [8.212, 9.17, 3.271], [10.163, 9.026, 1.609], [6.945, 6.76, 1.517], [7.524, 3.859, 3.624], [5.001, 5.465, 8.479], [7.295, 3.667, 9.179], [7.903, 4.083, 6.702], [0.054, 1.255, 9.236], [4.476, 7.026, 0.569], [11.305, 7.856, 11.465], [1.934, 11.044, 8.96], [8.757, 8.574, 5.794], [7.277, 0.613, 7.812], [7.83, 9.371, 0.605], [1.465, 1.191, 4.94], [6.103, 4.661, 5.343], [5.109, 8.667, 3.1], [3.143, 6.904, 8.729], [5.522, 10.86, 1.524], [6.279, 10.363, 10.675], [9.039, 6.314, 2.498], [0.529, 5.175, 6.973], [2.038, 6.473, 11.539], [0.071, 6.346, 3.021], [4.807, 3.249, 10.285], [4.659, 11.144, 3.922], [9.157, 1.829, 4.29], [7.008, 0.816, 4.38], [4.843, 1.183, 8.652], [8.95, 11.123, 4.936], [10.126, 7.086, 7.524], [8.895, 11.356, 2.007], [2.593, 1.872, 9.767], [9.768, 4.531, 8.577], [10.147, 4.172, 3.521], [5.198, 0.356, 6.282], [2.05, 8.324, 7.143], [8.756, 2.622, 1.78], [3.228, 5.308, 6.943], [0.908, 9.154, 1.431], [3.095, 10.1, 2.151], [4.562, 0.83, 11.231], [1.05, 10.922, 3.536], [1.942, 3.366, 5.656], [11.276, 10.487, 10.308], [11.568, 9.711, 7.834], [6.616, 9.931, 5.26], [1.756, 8.375, 3.802], [0.324, 6.118, 9.555], [1.47, 10.55, 5.835], [11.379, 8.411, 5.599], [9.886, 6.349, 4.99], [1.779, 1.606, 7.273], [6.487, 8.023, 10.801], [1.97, 5.942, 4.862], [6.264, 5.374, 11.078], [6.993, 6.167, 3.781], [2.716, 6.493, 2.467]], "Si": [[3.25, 6.022, 0.988], [1.84, 4.915, 6.153], [10.201, 5.794, 3.52], [0.807, 9.256, 6.512], [1.555, 6.763, 3.526], [8.171, 9.685, 4.808], [0.758, 9.966, 9.224], [1.685, 9.649, 2.75], [4.636, 10.096, 2.642], [0.875, 7.075, 10.652], [5.862, 11.357, 4.947], [8.54, 3.641, 8.182], [5.878, 11.563, 0.116], [6.023, 6.798, 0.175], [5.855, 1.279, 7.429], [10.485, 0.352, 9.968], [4.194, 1.816, 9.983], [8.956, 3.092, 3.285], [1.591, 1.081, 8.784], [8.764, 9.78, 1.855], [10.021, 7.583, 6.038]]}}, "structure_relaxed_by_dft": {"cubic_cell_side_angstrom": 11.477, "positions_angstrom": {"Al": [[8.419, 1.097, 0.89], [10.826, 5.556, 8.152], [5.81, 4.282, 9.735]], "B": [[1.161, 11.357, 4.773], [7.681, 6.527, 2.572], [7.053, 9.047, 10.997], [7.0, 4.961, 4.315], [11.309, 8.737, 1.034], [2.24, 7.789, 8.395], [8.619, 0.769, 4.477], [1.628, 2.083, 5.957], [6.548, 3.868, 6.293], [8.257, 0.822, 8.119], [3.772, 5.748, 8.127]], "Ba": [[4.728, 7.274, 5.062], [5.531, 3.102, 1.479]], "O": [[3.606, 4.471, 1.065], [9.009, 11.395, 8.819], [8.828, 1.992, 7.728], [6.745, 0.984, 0.332], [9.613, 0.996, 11.15], [5.801, 2.821, 6.694], [1.452, 8.368, 9.517], [8.189, 9.019, 3.206], [10.278, 9.218, 1.738], [6.83, 6.805, 1.593], [7.647, 3.904, 3.768], [4.902, 5.287, 8.639], [7.247, 3.528, 9.172], [7.785, 4.187, 6.73], [11.351, 1.242, 9.174], [4.45, 6.958, 0.494], [11.176, 7.859, 11.466], [1.779, 10.962, 8.887], [8.728, 8.464, 5.718], [6.948, 0.554, 7.797], [8.018, 9.129, 0.488], [1.355, 1.218, 4.919], [6.05, 4.734, 5.293], [4.977, 8.72, 3.274], [3.105, 6.839, 8.742], [5.353, 10.262, 1.097], [6.568, 10.184, 10.381], [9.022, 6.371, 2.395], [0.601, 5.178, 7.006], [1.974, 6.44, 0.018], [0.15, 6.415, 2.952], [4.8, 2.979, 10.334], [5.206, 11.395, 3.393], [9.41, 1.833, 4.143], [7.257, 1.012, 4.557], [4.454, 1.29, 8.301], [9.109, 10.997, 4.81], [9.937, 6.883, 7.454], [8.598, 11.264, 2.003], [2.428, 1.853, 9.764], [9.763, 4.281, 8.521], [10.198, 4.172, 3.224], [5.085, 0.438, 5.959], [2.061, 8.288, 7.141], [8.472, 2.604, 1.769], [3.279, 5.285, 6.926], [1.094, 9.114, 1.405], [3.083, 10.352, 2.411], [4.439, 0.414, 10.763], [0.835, 10.832, 3.549], [1.954, 3.373, 5.618], [11.02, 10.369, 10.227], [11.365, 9.538, 7.774], [6.698, 9.988, 5.168], [1.829, 8.384, 3.822], [0.193, 6.072, 9.57], [1.367, 10.48, 5.825], [11.326, 8.206, 5.568], [9.839, 6.192, 4.891], [1.594, 1.674, 7.256], [6.545, 7.824, 10.658], [1.995, 5.948, 4.863], [6.244, 5.171, 11.171], [7.068, 6.231, 3.823], [2.803, 6.48, 2.487]], "Si": [[3.226, 5.988, 0.979], [1.881, 4.912, 6.141], [10.192, 5.788, 3.373], [0.779, 9.139, 6.476], [1.625, 6.781, 3.519], [8.225, 9.608, 4.722], [0.629, 9.863, 9.164], [1.694, 9.674, 2.799], [4.673, 10.075, 2.545], [0.797, 7.03, 10.631], [6.036, 11.425, 4.759], [8.444, 3.533, 8.115], [5.795, 11.231, 11.359], [6.014, 6.676, 0.198], [5.625, 1.299, 7.226], [10.203, 0.313, 9.866], [4.043, 1.676, 9.818], [8.978, 3.099, 3.202], [1.42, 1.104, 8.745], [8.741, 9.69, 1.813], [9.937, 7.406, 5.971]]}}, "run_times": ["melt and quench on the learned potential PET-MAD-S 1.6, 6 runs (97 to 103 atoms): 4,798 to 6,744 s each on 4 vCPUs (AMD EPYC).", "r²SCAN+rVV10 relaxation in VASP, 6 runs (97 to 103 atoms): 221 to 940 s each on 16 vCPUs (AMD EPYC, Intel Xeon).", "r²SCAN response to a field in VASP, 4 runs (97 to 103 atoms): 911 to 1,938 s each on 16 vCPUs (AMD EPYC, Intel Xeon).", "r²SCAN response to a field in VASP (again, by damped steps, as the Born charges had missed their sum rule), 2 runs (97 to 102 atoms): 969 to 1,931 s each on 16 vCPUs (AMD EPYC, Intel Xeon).", "r²SCAN+rVV10 force constants in VASP, 4 runs (97 to 103 atoms): 334 to 624 s each on 16 vCPUs (AMD EPYC, Intel Xeon).", "r²SCAN+rVV10 elastic constants in VASP, 6 runs (97 to 103 atoms): 726 to 1,153 s each on 16 vCPUs (AMD EPYC, Intel Xeon).", "HSE06 levels in VASP, 4 runs (97 to 103 atoms): 145 to 246 s each on 16 vCPUs (AMD EPYC, Intel Xeon).", "r²SCAN optical spectrum in VASP, 4 runs (97 to 103 atoms): 414 to 450 s each on 16 vCPUs (AMD EPYC, Intel Xeon)."]}